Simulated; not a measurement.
{"formula": "MgScGaO4", "space_group": "Imma", "property": "point defect", "of": {"defect": "Mg on Sc's site"}, "method": {"name": "HSE06 supercell at one k-point, with the atoms held where r²SCAN left them after a search in PBEsol, and corrected for its size", "program": "VASP 6.6.1, with our DFT code for the band gap and the permittivities, and pydefect 0.10.1 for the correction", "known_error": "This sort of defect wasn't checked systematically, but donors' levels deeper than 0.1 eV were 0.3 eV from measured ones on average, and anion vacancies' 0.5 eV; it binds localised holes less deeply than our study in r²SCAN, by up to 2 eV in the widest gaps."}, "notes": ["Charges from +1 to −1 were calculated, in a supercell of 84 atoms whose images lie 10.3 Å apart. There, at one mean-value k-point, away from Γ, VASP relaxed nine defect structures with PBEsol, and then, with r²SCAN, the best at each charge that the defect held. A relaxation stops, often at its first step in the second functional, once it is predicted to gain under 4 meV more in the first or 8 meV in the second, and that gain is counted. One that runs out of steps may have up to 50 meV left. The size correction (after Kumagai and Oba) uses a static permittivity of 11.2 to 12.2 by axis.", "Only the nearest neighbours are listed, so longer bonds may be left out.", "The remaining notes are on the crystal's structure and ground state.", "The gap in r²SCAN is typically 20 to 30% too narrow, by our tests."], "caution": "Some of these results are doubtful; see the notes after them.", "structure": {"cell": {"a": 5.943, "b": 6.068, "c": 8.454}, "sites": [["Mg", "4c", 0.25, 0.25, 0.25], ["Sc", "4a", 0, 0, 0], ["Ga", "4e", 0, 0.25, 0.6293], ["O", "8h", 0, 0.007, 0.2468], ["O", "8i", 0.2435, 0.25, 0.0031]], "relaxed_in": "r²SCAN", "starting_structure": "a calculated one from the Alexandria database"}, "values": {"host_band_gap_eV": 4.78, "stable_charges": [0, -1], "further_charges_may_be_stable": true, "transition_levels": [{"charges": "0/-1", "above_valence_band_eV": 0.71, "below_conduction_band_eV": 4.07}]}, "ground_state": {"method": "r²SCAN", "program": "our DFT code", "energy_above_hull_meV_per_atom": 36, "magnetic_order": "none"}, "notes_on_the_results": {"notes": ["VASP then ran HSE06 on two of the defect's structures and on the perfect cell, with the atoms held. Those are the states that were stable in r²SCAN or might become so, and the hybrid hasn't tested any other charge. The valence-band top is the perfect cell's highest level, moved by r²SCAN's step from its k-point to the true top, and the gap of 4.8 eV is HSE06's by our DFT code.", "As the Fermi level rises through the gap, the defect's charge goes from 0 to −1. (0/−1) lies 0.71 eV above the valence-band top and 4.07 eV below the conduction-band bottom. No positive state was found to be stable in the gap (but no starting structure put a second hole into the first one's distortion).", "Counting from the valence-band top, the study from r²SCAN's energies, in the same gap, has (0/−1) at 1.29 eV. That study's energy at a charge of 0 isn't plain r²SCAN's, whose self-interaction tends to spread a carrier. The trapped hole's energy is taken from its orbital, as calculated in the same structure without that carrier.", "At a charge of −1, it has 6 O at 2.09 Å, where Sc had 6 O at 2.09 Å. At a charge of 0, with one unpaired electron and 78% of the atoms' spin on one O, it has 6 O at 1.98 to 2.36 Å, where Sc had 6 O at 2.09 Å.", "With self-interaction taken out, the study in r²SCAN traps a hole 1.29 eV from the valence-band top, at a charge of 0. Methods can differ by half an eV or more on such a carrier, even on one structure.", "HSE06 often makes so wide a gap too narrow, by a few tenths of an eV or, in the widest, by over 2 eV, so levels may lie further from one edge or both than is given, and one just inside the true gap may be missed."]}, "run_times": {"this_property": ["Our DFT code, r²SCAN single point (14 atoms, 4×4×4 k-mesh): 8 s on 4 vCPUs (Intel Xeon).", "Our DFT code, HSE06 single point with band energies (14 atoms, 45 k-points, bands at 2 k-points): 18 s on 16 vCPUs (AMD EPYC).", "Our DFT code, r²SCAN single point with band energies (14 atoms, 5×5×5 k-mesh, bands at 4 k-points): 10 s on 4 vCPUs (Intel Xeon).", "Our DFT code, r²SCAN DFPT Γ-point phonons, permittivity and Born charges with their ground state (14 atoms, 4×4×4 k-mesh, further k-points of its own for the field's response): 21 s on 16 vCPUs (AMD EPYC).", "pydefect, finite-size charge corrections, 13 runs: 1 to 2 s each on 4 vCPUs, summing to 23 s.", "Its runs, timed or not, include those on the perfect crystal, and the semilocal search for the defect's structures."]}}